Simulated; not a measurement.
{"formula": "Zr3TiO", "space_group": "Pm-3m", "property": "plasma frequency and Fermi velocity", "method": {"name": "r²SCAN", "program": "The DFT code and BoltzTraP2 26.3.1", "known_error": "In our tests on 28 metals, its plasma frequencies missed the measured ones by 13% in the median and were mostly too high, most of all in the magnets Fe and FeSn, at 1.7 and 2.6 times the measured."}, "notes": ["BoltzTraP2 interpolated the bands from 110 irreducible k-points. The sums over the Fermi surface are at 300 K, without spin–orbit coupling. The plasma frequency is Drude's, unscreened. All electrons are taken to have one mean free path λ, which isn't calculated. Correlations that make electrons heavier are left out."], "values": {"plasma_frequency_eV": 4.27, "rms_fermi_velocity_1e5_m_per_s": 3.96, "resistivity_times_mean_free_path_1e-16_ohm_m2": 10.9}, "structure": {"cell": {"a": 4.476}, "sites": [["Zr", "3c", 0, 0.5, 0.5], ["Ti", "1a", 0, 0, 0], ["O", "1b", 0.5, 0.5, 0.5]], "relaxed_in": "r²SCAN", "starting_structure": "a calculated one from the Alexandria database"}, "ground_state": {"method": "r²SCAN", "program": "dft", "energy_above_hull_meV_per_atom": 77, "magnetic_order": "none"}, "notes_on_the_results": {"notes": ["On their own k-mesh, these sums have 0.80 states per eV and atom at the Fermi level."]}, "run_times": {"this_property": ["r²SCAN single point with band energies, 3 runs (5 atoms, 500 k-points): from 7 s (bands at 44 k-points) to 12 s (bands at 320 k-points) on 4 vCPUs (AMD EPYC), summing to 26 s.", "BoltzTraP2, band interpolation and Boltzmann transport, 2 runs (5 atoms, 6 bands): 4 s (44 irreducible k-points) and 4 s (110 irreducible k-points) on 4 vCPUs (AMD EPYC).", "Together these used 2.3 vCPU-minutes."]}}